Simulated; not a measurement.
{"formula": "MgCu2Au", "space_group": "Pmmn", "property": "orbital make-up of the electronic states", "method": {"name": "r²SCAN, with Löwdin's projections of the states", "program": "our DFT code", "known_error": "In our tests on 61 crystals, our DFT code and VASP agreed within 0.05 eV on a centre and 1 point on a share nine times in ten, but another choice of orbitals often changes a share by 10 to 60% of itself, and typically moves a centre by 0.1 eV, or by 0.3 for an early metal's d and 0.7 for a metal's p."}, "notes": ["Our DFT code projects the states on free atoms' orbitals, made orthogonal by Löwdin's method, and our own script averages over energy, so counts and shares are approximate.", "A shell's centre is the mean energy of the middle 80% of its filled states, over all its element's atoms, and its marks are the means around their 10% and 90% points. Its count includes its share of the bonds, so a formally empty shell has one too.", "Energies are from the Fermi level, and states are counted down to −12 eV. A shell may have gaps between its marks, so its centre is a mean and needn't be a level. Weight in a distant band can pull a mark far out, and the centre too.", "Densities of states are of both spins, and are converged to about 5%, except beside narrow peaks and in dips. Those at the Fermi level are averaged over about 0.1 eV, so beside a steep edge they take in its tail.", "These states are calculated without spin–orbit coupling, which would split Au 5d."], "caution": "Some of these results are doubtful; see the notes after them.", "values": {"filled_shells": {"Cu 3d": {"electrons_per_atom": 9.8, "centre_eV": -2.85, "lower_mark_eV": -4.3, "upper_mark_eV": -2.1}, "Au 5d": {"electrons_per_atom": 9.8, "centre_eV": -5.3, "lower_mark_eV": -6.1, "upper_mark_eV": -2.9}}, "states_at_the_fermi_level_per_eV_per_atom": 0.28, "mean_states_per_eV_per_atom_in_ranges_from_the_fermi_level": {"−1.5 to 0 eV": 0.31, "−0.3 to 0 eV": 0.28, "0 to 0.3 eV": 0.27, "0 to 1.5 eV": 0.27}, "shares_at_the_fermi_level_percent": {"Cu 3d": 14, "Au 5d": 5, "the rest": 81}, "states_at_the_fermi_level_per_eV_per_atom_of_its_element": {"Cu 3d": 0.076, "Au 5d": 0.057}}, "structure": {"origin_choice": 2, "cell": {"a": 4.432, "b": 5.484, "c": 4.738}, "sites": [["Mg", "2a", 0.25, 0.25, 0.1626], ["Cu", "4e", 0.25, 0.5007, 0.6591], ["Au", "2b", 0.25, 0.75, 0.1807]], "relaxed_in": "r²SCAN", "starting_structure": "a calculated one from the Open Quantum Materials Database"}, "ground_state": {"method": "r²SCAN", "program": "our DFT code", "energy_above_hull_meV_per_atom": 92, "magnetic_order": "none"}, "notes_on_the_results": {"notes": ["Within 1.5 eV of the Fermi level the density of states, per eV and atom and averaged over about 0.1 eV, is highest (0.34) at −0.70 eV. Within 1.5 eV of the Fermi level it is lowest (0.23) at the upper end of that range.", "The rest of the states lies in shells that aren't named, such as most elements' outer s, or in no orbital, as between the atoms. At the Fermi level it is so large that the named shells are a poor description. Most metals' empty p shells aren't projected on, so their neighbours' counts and shares take in part of that weight."]}, "run_times": {"this_property": ["Our DFT code, r²SCAN single point with density of states (8 atoms, 448 k-points, 2,520-point k-mesh for the density of states): 20 s on 16 vCPUs (AMD EPYC)."]}}